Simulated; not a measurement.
{"property": "capture of carriers at a defect's level", "host": "bixbyite In₂O₃", "formula": "In2O3", "space_group": "Ia-3", "defect": "Zr on a site of In next to an interstitial O", "symbol": "Zr_In–O_i", "level": "(+2/+1)", "lies_on": "site 2 of In's 2 kinds (6 O at a mean 2.19 Å in the crystal)", "series": ["Capture at the levels of Zr_In–O_i in bixbyite In₂O₃", "Capture at the (+2/+1) level of Zr_In in bixbyite In₂O₃, alone and with a neighbouring defect", "Capture at the (+2/+1) level of O_i in bixbyite In₂O₃, alone and with a neighbouring defect"], "method": "Every value is calculated by DFT, and not measured, in our plane-wave PAW DFT code. Each is under its method's name: the screened hybrid HSE06; DD-r²SCAN, which is r²SCAN with a share of 1/ε∞ = 0.232 of unscreened exact exchange; the middle-range hybrid HISS; or plain r²SCAN, whose gap is too narrow. The cell has 160 sites, on r²SCAN's lattice, with one mean-value k-point and smooth cutoffs centred on 510 eV (HSE06 and HISS) and 540 eV (DD-r²SCAN and r²SCAN). Each charge's start came from a search of many sites, shapes and spins in r²SCAN and HSE06, on an earlier build. HSE06 relaxed those starts. To find two states that a downhill path joins, one charge's structure is then given the other charge and relaxed. Each method relaxed both states at those spins, and followed each along the line through the minima, with closed shells kept unpolarised. Lower electronic states were searched for at both minima's structures, and not at the other points. The points take a looser SCF tolerance than the default, which moved a test's energy by under 0.2 meV. Where the carrier leaves its orbital on the defect, the difference of the two curves is extended as a straight line. Levels have Kumagai and Oba's correction (Phys. Rev. B 89, 195205), and count from that method's own band edges. The ions beyond the cell are added, as a second vibration that a point charge displaces, to the relaxation energies, Huang–Rhys factors, light, barriers and cross-sections. Cross-sections follow Alkauskas, Yan and Van de Walle (Phys. Rev. B 90, 075202), on each method's anharmonic curves. All take HSE06's electron–phonon coupling with the bands within 26 meV of the edge, uncorrected for the cell's charge, and a point charge's Sommerfeld factor at HSE06's harmonic mean mass. That analysis is by our own code. There is no spin–orbit coupling, dispersion term, vibrational entropy or narrowing of the gap by vibrations.", "lab_check": {"result": "This kind missed most of the marks that were set before it was compared with measurements. Only its levels passed. The figures are HSE06's, mostly for Si, Ge and GaN, and no gate oxide or silicon nitride was checked.", "levels": "Passed in HSE06 and DD-r²SCAN, and missed in the other two. 55 of 57 were found, and missed by 0.13 eV on average (10% of the gap), and by up to 0.67. DD-r²SCAN's missed by 0.13, HISS's by 0.18 and r²SCAN's by 0.28. Differences within a host missed by 0.14 eV, which is 90% of their mean size, though those over 0.2 eV had the right sign in 93% of pairs. The only three in oxides (Ga₂O₃ and ZnO) were all about 0.4 eV too shallow (34 to 71% of their depth). HSE06's gaps of GaN and AlN are 8% too narrow, and the other hybrids' 5 to 16% too wide. Oxides' gaps may be further off.", "relaxation_energies": "Missed. 20 were too large by 0.17 eV on average (53% of the measured mean), as an offset and not a factor, and the other hybrids' were larger still. In GaN about 0.07 eV of that comes from how the measured ones are defined. Changes within a host were good to 28%, and those over 0.1 eV had the right sign in 96% of pairs. Ten phonon energies were 37% too low, largely as they leave out the ions beyond the cell.", "light": "Missed. All 16 energies were too low, by 0.45 eV on average (17%; DD-r²SCAN's missed by 12% and HISS's by 11%) and by up to 1.3 in ZnO, though changes over 0.2 eV within a host all had the right sign. Ten widths in GaN were within 11% on average, but their order was unreliable.", "cross_sections": "Missed badly. 30 of 44 got a value. The 16 that release under three times their relaxation energy were off by a median factor of 10, and by up to 10⁵. The other 14 were off by a median factor of about 6,000, and by up to 10¹⁰ or more, nearly all too low, as were all 7 at attractive centres.", "barriers": "Missed. The cross-sections' own had a value for only 11, which missed by 0.02 eV on average, or as much as their size. Of the 16 classical barriers on the curves, 8 were under 0.1 eV, and the rest were 0.12 to 2.3 eV. So a high barrier or a small cross-section here doesn't show that the real capture is slow."}, "known_error": "A random sample, of 69 levels of 25 defects, was repeated in HSE06 in a cell about twice as large, at one k-point. In gaps over 2 eV the levels moved by 0.3% of the gap on average, the relaxation energies by 1.5% of their mean and the barriers by 5% of theirs. In narrower gaps those were 1.3%, 7% and 27%, the last mostly in a few cases. Cross-sections typically moved under twofold, but at worst by over 10⁵ (in Ge). By the later, fuller set of those repeats, about one in nine distances between the minima, and one in seven Huang–Rhys factors, moved by 10% or more. Searching 26 crossings in all coordinates changed their barriers by about 20% of their mean, and lowered 5 by over 0.1 eV. In a small cell, VASP's HSE06 repeated 172 sums of the two relaxation energies to 0.3% of their mean in the wider gaps, and to 0.5% in the narrower. In one more it ended in another electronic state, and was 55% higher. A barrier that rests on an extended curve is rough. Searching 61 defects again, with three times the random moves, found a lower state at 7 of their 183 stable charges (4%).", "definitions": "Q is the mass-weighted distance along the straight line from the higher charge's minimum (x = 0) to the lower's (x = 1). A charge's relaxation energy is its energy at the other's structure above its own minimum. Its phonon energy is from the cell's curvature along Q about that minimum, and its Huang–Rhys factor counts the phonons in its relaxation. A barrier on the curves is the least classical energy at which the two states meet, with the carrier at its band's edge. Tunnelling or a crossing off the line can make a real activation energy far lower, and a repulsive centre's field adds to it. Marcus's is (released − λ)²/4λ, for the mean relaxation energy λ, where the two are within twofold. A capture is inverted if it releases more than the final charge's relaxation energy. Light's energies are vertical ones, between the level and that band's edge. They're given where they lie in the gap and both charges keep the carrier on the defect, and don't show that it glows. A width is at half height, for a Gaussian. It takes one vibration along the line for all those in the cell, and so is narrower than they would give wherever soft and stiff ones both take part. A cross-section is for direct capture by many phonons alone, into one final structure, and is the coefficient over √(3kT/m), with the density-of-states mass. It leaves out capture through excited or hydrogen-like states, other vibrations, Auger capture and light, so a real one can be far larger. The carrier is taken to be in its band, though many oxides trap holes by themselves. A host's atom between the sites, with an empty site beside it, has sometimes just swung aside by about 1 Å, with its bonds whole. A small v is a vacancy.", "notes_with_values_in_HSE06_unless_they_name_another_method": ["In this host HSE06 traps a hole with no defect, about 0.12 eV from its band's edge. So a defect binds one only by as much as its level is deeper than that.", "Some of these results are doubtful; see the notes after them."], "band_gap_eV": {"HSE06": 2.6, "DD-r²SCAN": 3.52, "HISS": 3.55, "r²SCAN": 1.67}, "level_above_valence_band_eV": {"HSE06": 0.31, "DD-r²SCAN": 0.73, "HISS": 0.7, "r²SCAN": -0.31}, "distance_between_the_minima_u½Å": {"HSE06": 2.87, "DD-r²SCAN": 2.88, "HISS": 2.96, "r²SCAN": 2.0}, "longest_move_of_an_atom_Å": {"HSE06": 0.28, "DD-r²SCAN": 0.27, "HISS": 0.3, "r²SCAN": 0.19}, "part_of_each_relaxation_energy_from_ions_beyond_the_cell_eV": 0.22, "states": [{"charge": 2, "net_spin_μB": 1, "structure_in_HSE06": "One Zr lies on a 6-fold site of In, with 7 O at 2.04 to 2.21 Å. One O lies 0.94 Å from a 4-fold site of O, with 1 O at 1.30 Å, 1 Zr at 2.21 Å and 1 In at 2.23 Å. Those two atoms are 2.21 Å apart. Of the host's other atoms, these have drawn apart: In–O from 2.21 to 3.08 Å.", "relaxation_is_a_rough_one_from_an_extended_curve_in": "HSE06, DD-r²SCAN, HISS and r²SCAN", "relaxation_energy_eV": {"HSE06": 1.05, "DD-r²SCAN": 1.22, "HISS": 1.43, "r²SCAN": 0.63}, "phonon_energy_meV": {"HSE06": 33, "DD-r²SCAN": 35, "HISS": 35, "r²SCAN": 22}, "Huang_Rhys_factor": {"HSE06": 28.0, "DD-r²SCAN": 32.0, "HISS": 38.0, "r²SCAN": 22.0}}, {"charge": 1, "net_spin_μB": 0, "structure_in_HSE06": "One O lies between the sites, with 1 O at 1.44 Å, 1 Zr at 2.08 Å and 1 In at 2.13 Å. One Zr lies on a 6-fold site of In, with 7 O at 2.08 to 2.20 Å. Those two atoms are 2.08 Å apart. Of the host's other atoms, these have drawn apart: In–O from 2.21 to 2.98 Å.", "relaxation_energy_eV": {"HSE06": 1.47, "DD-r²SCAN": 1.54, "HISS": 1.62, "r²SCAN": 0.83}, "phonon_energy_meV": {"HSE06": 37, "DD-r²SCAN": 38, "HISS": 39, "r²SCAN": 35}, "Huang_Rhys_factor": {"HSE06": 37.0, "DD-r²SCAN": 38.0, "HISS": 40.0, "r²SCAN": 20.0}}], "electron_capture": {"reaction": "Zr_In–O_i(+2) + e⁻ → Zr_In–O_i(+1)", "centre": "attractive", "energy_released_eV": {"HSE06": 2.29, "DD-r²SCAN": 2.79, "HISS": 2.85, "r²SCAN": 1.98}, "Marcus's_barrier_eV": {"HSE06": 0.21, "DD-r²SCAN": 0.36, "HISS": 0.29, "r²SCAN": 0.54}, "emitted_light_eV": {"HSE06": 0.82, "DD-r²SCAN": 1.26, "HISS": 1.22, "r²SCAN": 1.15}, "its_width_at_0_K_eV": {"HSE06": 0.58, "DD-r²SCAN": 0.59, "HISS": 0.6, "r²SCAN": 0.53}, "doubts_on_the_cross_section": "An attractive centre often captures much faster through its hydrogen-like states.", "direct_multiphonon_cross_section_at_300_K_cm²": {"HSE06": 2.1e-17, "DD-r²SCAN": 7.7e-19, "HISS": 1.1e-18, "r²SCAN": 1.8e-18}, "its_range_among_the_hybrids_in_decades": 1.4, "in_HSE06": {"coupling_eV_per_u½Å": 0.0085, "coupling_taken_at": "Zr_In–O_i(+2)", "Sommerfeld_factor_at_300_K": 14.0, "coefficient_at_300_K_cm³_per_s": 5.2e-10, "cross_section_cm²": {"150 K": 1.3e-17, "450 K": 3e-17}, "its_activation_energy_near_300_K_eV": 0.03}}, "hole_capture": {"reaction": "Zr_In–O_i(+1) + h⁺ → Zr_In–O_i(+2)", "centre": "repulsive", "energy_released_eV": {"HSE06": 0.31, "DD-r²SCAN": 0.73, "HISS": 0.7, "r²SCAN": -0.31}, "barrier_rests_on_an_extended_curve_in": "DD-r²SCAN and r²SCAN", "barrier_on_the_curves_eV": {"DD-r²SCAN": 0.07}, "Marcus's_barrier_eV": {"HSE06": 0.18, "DD-r²SCAN": 0.08, "HISS": 0.11, "r²SCAN": 0.37}, "absorbed_light_that_frees_the_carrier_eV": {"HSE06": 1.78, "DD-r²SCAN": 2.26, "HISS": 2.32, "r²SCAN": 0.51}, "doubts_on_the_cross_section": "A point charge overstates the repulsion of so heavy or weakly screened a carrier.", "direct_multiphonon_cross_section_at_300_K_cm²": {"HSE06": 2.4e-23, "DD-r²SCAN": 1.9e-21, "HISS": 3.2e-22, "r²SCAN": "under 1e-24"}, "its_range_among_the_hybrids_in_decades": 1.9, "in_HSE06": {"coupling_eV_per_u½Å": 0.012, "coupling_taken_at": "Zr_In–O_i(+2)", "Sommerfeld_factor_at_300_K": 3.1e-06, "coefficient_at_300_K_cm³_per_s": 1.2e-16, "cross_section_cm²": {"150 K": "under 1e-24", "450 K": 7.8e-22}, "its_activation_energy_near_300_K_eV": 0.25}}, "agreement_between_methods": {"the_level_lies": {"in the gap's lower half": "HSE06, DD-r²SCAN and HISS", "outside the gap": "r²SCAN"}, "the_lower_barrier_on_the_curves_is": {"the electron's": "HSE06 and r²SCAN", "the hole's": "DD-r²SCAN and HISS"}, "the_electron's_capture_is": {"inverted": "HSE06, DD-r²SCAN, HISS and r²SCAN"}, "the_hole's_capture_is": {"not inverted": "HSE06, DD-r²SCAN, HISS and r²SCAN"}, "range_of_λ_among_the_hybrids_as_percent_of_its_mean": 19}, "atoms_in_HSE06": {"orbital_that_takes_the_carrier": "By Löwdin's projections at x = 0.5 and one k-point, which can make like atoms differ, it has 46% on O1 (mostly p) and 30% on O2 (mostly p), and 2% on the half of the atoms that is furthest from the defect.", "bonds_and_near_distances_that_change_most_Å_from_+2_to_+1": ["In2–O2 2.660 → 2.298", "O1–O2 1.301 → 1.439", "O1–Zr1 2.215 → 2.083", "In1–O1 2.231 → 2.131", "O3–Zr1 2.036 → 2.107", "In3–O7 2.283 → 2.216"], "columns": "atom | place at x = 0, in Å from the defect's middle | move to x = 1, in Å | moments at x = 0 and 1, in μB | Bader charges likewise", "nearest_atoms": ["Zr1 | -0.17 -0.87 0.67 | 0.05 0.09 -0.07 | 0.00 0.00 | 2.68 2.70", "O1 | 0.17 0.87 -0.67 | -0.05 -0.10 -0.11 | 0.50 0.00 | -0.36 -0.69", "O2 | 1.17 0.79 0.17 | 0.17 -0.13 -0.18 | 0.39 0.00 | -0.44 -0.73", "O3 | -1.25 -1.96 2.00 | 0.01 0.04 -0.03 | 0.00 0.00 | -1.34 -1.35", "O4 | -1.14 0.75 1.51 | 0.01 0.04 0.04 | 0.02 0.00 | -1.32 -1.34", "O5 | -1.61 -1.48 -0.72 | 0.00 0.00 -0.01 | 0.00 0.00 | -1.33 -1.33", "O6 | 1.46 -1.46 1.87 | 0.00 0.01 0.00 | 0.00 0.00 | -1.34 -1.34", "O7 | 1.12 -1.74 -0.85 | 0.00 -0.13 0.00 | 0.01 0.00 | -1.33 -1.34", "In1 | 0.20 2.45 -2.24 | 0.01 -0.08 0.06 | 0.00 0.00 | 1.98 1.99", "O8 | 1.52 0.84 -3.07 | 0.03 -0.01 -0.06 | 0.01 0.00 | -1.30 -1.31", "O9 | -1.24 3.23 -0.90 | -0.01 0.03 -0.01 | 0.01 0.00 | -1.30 -1.31", "In2 | 2.61 -0.37 -1.74 | -0.05 0.03 0.06 | 0.01 0.00 | 1.96 1.98", "In3 | 2.53 -2.88 0.54 | -0.01 -0.01 0.00 | 0.00 0.00 | 1.98 1.98"]}, "curves_in_HSE06": {"columns": "x | Q in u½Å | the cell's energy in eV above its own minimum, of Zr_In–O_i(+2) | of Zr_In–O_i(+1). Brackets mark a point that the curve leaves out, as one charge's electrons are changing their state there or before it, and a dash one that wasn't obtained.", "points": ["-1.51 | -4.34 | 2.583 | –", "-1.10 | -3.17 | 1.394 | (4.731)", "-0.73 | -2.09 | 0.603 | (3.467)", "-0.37 | -1.05 | 0.153 | 2.275", "0.00 | 0.00 | 0.000 | 1.245", "0.25 | 0.72 | 0.066 | 0.711", "0.50 | 1.44 | 0.249 | 0.322", "0.75 | 2.16 | 0.499 | 0.082", "1.00 | 2.87 | (0.668) | 0.000", "1.33 | 3.82 | (0.816) | 0.151", "1.65 | 4.74 | (1.265) | 0.620", "1.96 | 5.63 | – | 1.429", "2.26 | 6.49 | – | 2.642"]}, "host_crystal": {"primitive_cell_Å": ["5.0785 5.0785 5.0785", "5.0785 -5.0785 -5.0785", "-5.0785 5.0785 -5.0785"], "supercell_matrix": [[-1, 1, 0], [-1, -1, -2], [-1, -2, -1]], "nearest_image_Å": 14.4, "means_over_directions_in_r²SCAN": {"optical_permittivity": 4.31, "static_permittivity": 10.5, "mean_longitudinal_optical_phonon_meV": 70}, "masses_of_one_band_and_valley_in_HSE06": {"electron": {"density_of_states": 0.22, "harmonic_mean": 0.22}, "hole": {"density_of_states": 5.0, "harmonic_mean": 4.4}}}, "notes_on_the_results": {"notes_with_values_in_HSE06_unless_they_name_another_method": ["In the search for starts this pair at +2 lay above its separated parts at every Fermi level, so there it isn't bound, and would last only while they can't move.", "In r²SCAN the level lies outside the gap, so one of the two charges would give up its carrier to a band.", "With no defect, this host traps two holes in HSE06 as an O–O bond, and this level is little deeper than that, if at all. "]}, "run_times": ["HSE06 relaxation and search for lower electronic states in our DFT code, 3 runs (161 atoms): 23 to 29 s each on one H100.", "HSE06 in our DFT code: both charges' relaxations, the points of both curves, and the searches for lower electronic states (161 atoms): 198 s on one H100.", "HSE06 relaxation of the perfect supercell, and band edges in the primitive cell, in our DFT code (160 atoms): 18 s on one H200.", "HSE06 electron–phonon couplings with the band edges in our DFT code (161 atoms): 177 s on one H100.", "DD-r²SCAN in our DFT code: both charges' relaxations, the points of both curves, and the searches for lower electronic states (161 atoms): 286 s on one H100.", "DD-r²SCAN relaxation of the perfect supercell, and band edges in the primitive cell, in our DFT code (160 atoms): 17 s on one H100.", "HISS in our DFT code: both charges' relaxations, the points of both curves, and the searches for lower electronic states (161 atoms): 288 s on one H100.", "HISS relaxation of the perfect supercell, and band edges in the primitive cell, in our DFT code (160 atoms): 38 s on one H200.", "r²SCAN in our DFT code: both charges' relaxations, the points of both curves, and the searches for lower electronic states (161 atoms): 1,126 s on 32 vCPUs (AMD EPYC 9755).", "r²SCAN relaxation of the perfect supercell, and band edges in the primitive cell, in our DFT code (160 atoms): 28 s on 32 vCPUs (AMD EPYC)."]}